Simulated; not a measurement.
{"formula": "VPdAu", "space_group": "I4mm", "property": "altermagnetism and spin splitting", "method": {"name": "r²SCAN", "program": "dft", "known_error": "Its classing of a given order agreed with a second analysis for all 137 antiferromagnets in our tests, so it is as sure as the calculated order and structure."}, "notes": ["In the calculated order, spins are opposed in all of the V–V pairs at 2.83 Å and in none at 4.00 Å. The real crystal's pattern can be another.", "The values leave out spin–orbit coupling.", "The remaining notes are on the crystal's structure and ground state.", "r²SCAN can give a metal moments that are too large, or that the real one lacks, and can choose the wrong order.", "r²SCAN's large moments on V made several metals' volumes over 5% too large in our tests."], "caution": "The crystal's structure or ground state is in some doubt; see the notes after the results.", "structure": {"cell": {"a": 2.827, "c": 11.675}, "sites": [["V", "2a", 0, 0, 0], ["Pd", "2a", 0, 0, 0.3463], ["Au", "2a", 0, 0, 0.6663]], "relaxed_in": "r²SCAN", "starting_structure": "a calculated one from the Alexandria database"}, "values": {"is_altermagnet": false, "largest_spin_moment_within_a_sphere_μB": 1.79}, "ground_state": {"method": "r²SCAN", "program": "dft", "energy_above_hull_meV_per_atom": 25, "magnetic_order": "antiferromagnetic"}, "notes_on_the_results": {"notes": ["It isn't an altermagnet, since a translation takes one spin's atoms to the other's, which makes the two spins' bands the same at every k-point. None of the orders that were searched is one.", "The remaining notes are on the crystal's structure and ground state.", "The crystal lies 25 meV per atom above another structure of this formula, one from Alexandria in space group C2/c.", "In its magnetic order, a distortion strains the crystal by up to 0.3%, which is averaged out in the structure that is given."]}}